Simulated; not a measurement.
{"series": "Core levels after a step on hydroxylated monoclinic ZrO₂(-111), with 4.5 bridging OH per nm²: first HfL₄ binds at O–H and loses L as HL; and in this step H₂O replaces the grafted group's L with OH, releasing HL", "what_changes": "the ligand L", "about": "These values are gathered from the members' own records, and the series may have further members that aren't given here. A pair of members is compared in the methods that have both. The methods disagree on it if two put it in opposite orders, each by more than any stated margin, and it's otherwise too close to tell if one is within that margin. Signs are counted likewise. A percentage is null where the mean size is within the margin. Agreement between methods doesn't show that they're right.", "quantities": [{"quantity": "Hf 4f7/2 binding energy from the clean face's vacuum level, in eV", "methods_and_checks": ["Plane-wave PAW DFT in VASP 6.6.1, as the difference of total energies with and without a core hole, corrected on a surface for the hole's periodic images. Each functional takes the same structure, which r²SCAN+rVV10 in our DFT code relaxed, mostly from a learned potential's proposal. Each element's binding energies are tied to one measured line, so the functionals' agreement on their size shows little, and it's their changes between members that test them. The runs have a frozen core, and on our test molecules r²SCAN's 2p shifts of Al, Si, P and S were on average 6 to 7% larger than all-electron PySCF's, by up to 0.6 eV, and some metals' were off by as large a share or more. A small shift whose initial- and final-state parts nearly cancel can be off by a larger one. A member with unlike atoms of an element gives the sort that its note names. Unless the quantity names an element, that atom can be of another element from one member to the next, as the one that binds comes first. Outside metals each face has its own zero, its vacuum level, so a change of binding energy between faces includes that of their potentials, and spectra wouldn't show it as it stands. Members can differ in their site and coverage, and their own records have the known errors."], "members": [{"member": "Cl", "note": "4f7/2 of Hf in Cl2HHfO, bonded to O and 2 Cl, and to 3 O of the surface; its sort is unchecked against measurements", "r²SCAN": 21.02, "HSE06": 21.01, "PBEsol": 20.67}, {"member": "NEtMe", "note": "4f7/2 of Hf in C6H17HfN2O, bonded to 2 N and O, and to 2 O of the surface; its sort is unchecked against measurements", "r²SCAN": 20.33, "HSE06": 20.3, "PBEsol": 20.04}, {"member": "NMe₂", "note": "4f7/2 of Hf in C4H13HfN2O, bonded to 2 N and O, and to 2 O of the surface; its sort is unchecked against measurements", "r²SCAN": 20.36, "HSE06": 20.34, "PBEsol": 20.07}], "agreement": {"margin": 0.1, "all methods": {"on_each_member's_sign": {"agree": 3, "disagree": 0}, "on_each_pair's_order": {"agree": 2, "disagree": 0, "too_close_to_tell": 1}}, "HSE06 against r²SCAN": {"on_each_member's_sign": {"agree": 3, "disagree": 0}, "on_each_pair's_order": {"agree": 2, "disagree": 0, "too_close_to_tell": 1}, "mean_difference": -0.02, "mean_absolute_difference_as_percent_of_the_mean_size": 0.1, "mean_absolute_difference_in_changes_between_members_as_percent_of_their_mean_size": 2.9}, "PBEsol against r²SCAN": {"on_each_member's_sign": {"agree": 3, "disagree": 0}, "on_each_pair's_order": {"agree": 2, "disagree": 0, "too_close_to_tell": 1}, "mean_difference": -0.31, "mean_absolute_difference_as_percent_of_the_mean_size": 1.5, "mean_absolute_difference_in_changes_between_members_as_percent_of_their_mean_size": 8.7}}}, {"quantity": "O 1s binding energy from the clean face's vacuum level, in eV", "methods_and_checks": ["Plane-wave PAW DFT in VASP 6.6.1, as the difference of total energies with and without a core hole, corrected on a surface for the hole's periodic images. Each functional takes the same structure, which r²SCAN+rVV10 in our DFT code relaxed, mostly from a learned potential's proposal. Each element's binding energies are tied to one measured line, so the functionals' agreement on their size shows little, and it's their changes between members that test them. The runs have a frozen core, and on our test molecules r²SCAN's 2p shifts of Al, Si, P and S were on average 6 to 7% larger than all-electron PySCF's, by up to 0.6 eV, and some metals' were off by as large a share or more. A small shift whose initial- and final-state parts nearly cancel can be off by a larger one. A member with unlike atoms of an element gives the sort that its note names. Unless the quantity names an element, that atom can be of another element from one member to the next, as the one that binds comes first. Outside metals each face has its own zero, its vacuum level, so a change of binding energy between faces includes that of their potentials, and spectra wouldn't show it as it stands. Members can differ in their site and coverage, and their own records have the known errors."], "members": [{"member": "Cl", "note": "1s of O in Cl2HHfO, bonded to H and Hf, and to Zr of the surface; its sort is unchecked against measurements", "r²SCAN": 535.95, "HSE06": 535.95, "PBEsol": 536.0}, {"member": "NEtMe", "note": "1s of O in C6H17HfN2O, bonded to H and Hf, and to Zr of the surface; its sort is unchecked against measurements", "r²SCAN": 536.78, "HSE06": 536.79, "PBEsol": 536.78}, {"member": "NMe₂", "note": "1s of O in C4H13HfN2O, bonded to H and Hf, and to Zr of the surface; its sort is unchecked against measurements", "r²SCAN": 536.85, "HSE06": 536.86, "PBEsol": 536.84}], "agreement": {"margin": 0.1, "all methods": {"on_each_member's_sign": {"agree": 3, "disagree": 0}, "on_each_pair's_order": {"agree": 2, "disagree": 0, "too_close_to_tell": 1}}, "HSE06 against r²SCAN": {"on_each_member's_sign": {"agree": 3, "disagree": 0}, "on_each_pair's_order": {"agree": 2, "disagree": 0, "too_close_to_tell": 1}, "mean_difference": 0.00667, "mean_absolute_difference_as_percent_of_the_mean_size": 0.0, "mean_absolute_difference_in_changes_between_members_as_percent_of_their_mean_size": 1.1}, "PBEsol against r²SCAN": {"on_each_member's_sign": {"agree": 3, "disagree": 0}, "on_each_pair's_order": {"agree": 2, "disagree": 0, "too_close_to_tell": 1}, "mean_difference": 0.0133, "mean_absolute_difference_as_percent_of_the_mean_size": 0.0, "mean_absolute_difference_in_changes_between_members_as_percent_of_their_mean_size": 6.7}}}, {"quantity": "shift from the substrate's own line, of a surface atom that the species has changed, in eV", "methods_and_checks": ["Plane-wave PAW DFT in VASP 6.6.1, as the difference of total energies with and without a core hole, corrected on a surface for the hole's periodic images. Each functional takes the same structure, which r²SCAN+rVV10 in our DFT code relaxed, mostly from a learned potential's proposal. Each element's binding energies are tied to one measured line, so the functionals' agreement on their size shows little, and it's their changes between members that test them. The runs have a frozen core, and on our test molecules r²SCAN's 2p shifts of Al, Si, P and S were on average 6 to 7% larger than all-electron PySCF's, by up to 0.6 eV, and some metals' were off by as large a share or more. A small shift whose initial- and final-state parts nearly cancel can be off by a larger one. A member with unlike atoms of an element gives the sort that its note names. Unless the quantity names an element, that atom can be of another element from one member to the next, as the one that binds comes first. Outside metals each face has its own zero, its vacuum level, so a change of binding energy between faces includes that of their potentials, and spectra wouldn't show it as it stands. Members can differ in their site and coverage, and their own records have the known errors."], "members": [{"member": "Cl", "note": "1s of surface O bonded to 3 Zr, and to Hf of the species; its sort is unchecked against measurements", "r²SCAN": -0.18, "HSE06": -0.13, "PBEsol": -0.16}, {"member": "NEtMe", "note": "3d5/2 of surface Zr bonded to 6 O, and to O of the species; its own record has a doubt; its sort is unchecked against measurements. Its energy was slow to settle, probably as electrons drifted into a level that the hole pulls down, so every functional's value may include some or all of that transfer.", "HSE06": 0.34, "PBEsol": 0.27}, {"member": "NMe₂", "note": "3d5/2 of surface Zr bonded to 6 O, and to O of the species; its own record has a doubt; its sort is unchecked against measurements. Its energy was slow to settle, probably as electrons drifted into a level that the hole pulls down, so every functional's value may include some or all of that transfer.", "HSE06": 0.35, "PBEsol": 0.27}]}, {"quantity": "N 1s binding energy from the clean face's vacuum level, in eV", "methods_and_checks": ["Plane-wave PAW DFT in VASP 6.6.1, as the difference of total energies with and without a core hole, corrected on a surface for the hole's periodic images. Each functional takes the same structure, which r²SCAN+rVV10 in our DFT code relaxed, mostly from a learned potential's proposal. Each element's binding energies are tied to one measured line, so the functionals' agreement on their size shows little, and it's their changes between members that test them. The runs have a frozen core, and on our test molecules r²SCAN's 2p shifts of Al, Si, P and S were on average 6 to 7% larger than all-electron PySCF's, by up to 0.6 eV, and some metals' were off by as large a share or more. A small shift whose initial- and final-state parts nearly cancel can be off by a larger one. A member with unlike atoms of an element gives the sort that its note names. Unless the quantity names an element, that atom can be of another element from one member to the next, as the one that binds comes first. Outside metals each face has its own zero, its vacuum level, so a change of binding energy between faces includes that of their potentials, and spectra wouldn't show it as it stands. Members can differ in their site and coverage, and their own records have the known errors."], "members": [{"member": "NEtMe", "note": "1s of N in C6H17HfN2O, bonded to 2 C and Hf, and to Zr of the surface; its sort is unchecked against measurements", "r²SCAN": 402.5, "HSE06": 402.6, "PBEsol": 402.68}, {"member": "NMe₂", "note": "1s of N in C4H13HfN2O, bonded to 2 C and Hf, and to Zr of the surface; its sort is unchecked against measurements", "r²SCAN": 402.65, "HSE06": 402.75, "PBEsol": 402.83}], "agreement": {"margin": 0.1, "all methods": {"on_each_member's_sign": {"agree": 2, "disagree": 0}, "on_each_pair's_order": {"agree": 1, "disagree": 0}}, "HSE06 against r²SCAN": {"on_each_member's_sign": {"agree": 2, "disagree": 0}, "on_each_pair's_order": {"agree": 1, "disagree": 0}, "mean_difference": 0.1, "mean_absolute_difference_as_percent_of_the_mean_size": 0.0, "mean_absolute_difference_in_changes_between_members_as_percent_of_their_mean_size": 0.0}, "PBEsol against r²SCAN": {"on_each_member's_sign": {"agree": 2, "disagree": 0}, "on_each_pair's_order": {"agree": 1, "disagree": 0}, "mean_difference": 0.18, "mean_absolute_difference_as_percent_of_the_mean_size": 0.0, "mean_absolute_difference_in_changes_between_members_as_percent_of_their_mean_size": 0.0}}}, {"quantity": "C 1s binding energy from the clean face's vacuum level, in eV", "methods_and_checks": ["Plane-wave PAW DFT in VASP 6.6.1, as the difference of total energies with and without a core hole, corrected on a surface for the hole's periodic images. Each functional takes the same structure, which r²SCAN+rVV10 in our DFT code relaxed, mostly from a learned potential's proposal. Each element's binding energies are tied to one measured line, so the functionals' agreement on their size shows little, and it's their changes between members that test them. The runs have a frozen core, and on our test molecules r²SCAN's 2p shifts of Al, Si, P and S were on average 6 to 7% larger than all-electron PySCF's, by up to 0.6 eV, and some metals' were off by as large a share or more. A small shift whose initial- and final-state parts nearly cancel can be off by a larger one. A member with unlike atoms of an element gives the sort that its note names. Unless the quantity names an element, that atom can be of another element from one member to the next, as the one that binds comes first. Outside metals each face has its own zero, its vacuum level, so a change of binding energy between faces includes that of their potentials, and spectra wouldn't show it as it stands. Members can differ in their site and coverage, and their own records have the known errors."], "members": [{"member": "NEtMe", "note": "1s of C in C6H17HfN2O, bonded to 3 H and N; its sort is unchecked against measurements", "r²SCAN": 290.4, "HSE06": 290.43, "PBEsol": 290.38}, {"member": "NMe₂", "note": "1s of C in C4H13HfN2O, bonded to 3 H and N; its sort is unchecked against measurements", "r²SCAN": 290.07, "HSE06": 290.1, "PBEsol": 290.02}], "agreement": {"margin": 0.1, "all methods": {"on_each_member's_sign": {"agree": 2, "disagree": 0}, "on_each_pair's_order": {"agree": 1, "disagree": 0}}, "HSE06 against r²SCAN": {"on_each_member's_sign": {"agree": 2, "disagree": 0}, "on_each_pair's_order": {"agree": 1, "disagree": 0}, "mean_difference": 0.03, "mean_absolute_difference_as_percent_of_the_mean_size": 0.0, "mean_absolute_difference_in_changes_between_members_as_percent_of_their_mean_size": 0.0}, "PBEsol against r²SCAN": {"on_each_member's_sign": {"agree": 2, "disagree": 0}, "on_each_pair's_order": {"agree": 1, "disagree": 0}, "mean_difference": -0.035, "mean_absolute_difference_as_percent_of_the_mean_size": 0.0, "mean_absolute_difference_in_changes_between_members_as_percent_of_their_mean_size": 9.1}}}]}